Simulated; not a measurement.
{"formula": "Mg3Sb2", "space_group": "C2/m", "property": "orbital make-up of the electronic states", "method": {"name": "r²SCAN+rVV10, with Löwdin's projections of the states", "program": "our DFT code", "known_error": "In our tests on 61 crystals, our DFT code and VASP agreed within 0.05 eV on a centre and 1 point on a share nine times in ten, but another choice of orbitals often changes a share by 10 to 60% of itself, and typically moves a centre by 0.1 eV, or by 0.3 for an early metal's d and 0.7 for a metal's p."}, "notes": ["Our DFT code projects the states on free atoms' orbitals, made orthogonal by Löwdin's method, and our own script averages over energy, so counts and shares are approximate.", "A shell's centre is the mean energy of the middle 80% of its filled states, over all its element's atoms, and its marks are the means around their 10% and 90% points. Its count includes its share of the bonds, so a formally empty shell has one too.", "Energies are from the valence-band top, and states are counted down to −17 eV. A shell may have gaps between its marks, so its centre is a mean and needn't be a level. Weight in a distant band can pull a mark far out, and the centre too.", "The shares of the highest filled and the lowest empty state are means over any states that are degenerate with them. Those within 0.3 eV can differ, since a flatter band nearby can outweigh that state.", "These states are calculated without spin–orbit coupling, which would split Sb 5p.", "The remaining notes are on the crystal's structure and ground state.", "Without spin–orbit coupling, a narrow gap in r²SCAN+rVV10 of a compound of Sb, Te, Hg or Tl can be too wide as well as too narrow.", "With spin–orbit coupling a gap in r²SCAN+rVV10 is usually too narrow, so it needn't be nearer the real one than the gap without."], "caution": "Some of these results are doubtful; see the notes after them.", "values": {"filled_shells": {"Sb 5s": {"electrons_per_atom": 1.8, "centre_eV": -9.2, "lower_mark_eV": -9.9, "upper_mark_eV": -6.7}, "Sb 5p": {"electrons_per_atom": 5.0, "centre_eV": -2.26, "lower_mark_eV": -4.2, "upper_mark_eV": -0.8}}, "shares_within_0.3_eV_of_the_valence_band_top_percent": {"Sb 5p": 94, "Sb 5s": 1, "the rest": 5}, "shares_within_0.3_eV_of_the_conduction_band_bottom_percent": {"Sb 5p": 11, "Sb 5s": 3, "the rest": 86}, "shares_of_the_highest_filled_state_percent": {"Sb 5p": 95, "Sb 5s": 1, "the rest": 5}, "shares_of_the_lowest_empty_state_percent": {"Sb 5p": 6, "Sb 5s": 5, "the rest": 89}}, "structure": {"cell": {"a": 17.412, "b": 4.432, "c": 10.698, "beta": 101.38}, "sites": [["Mg", "2a", 0, 0, 0], ["Mg", "4i", 0.0298, 0, 0.6622], ["Mg", "4i", 0.2894, 0, 0.3869], ["Mg", "4i", 0.3203, 0, 0.0219], ["Mg", "4i", 0.3742, 0, 0.7173], ["Sb", "4i", 0.132, 0, 0.4841], ["Sb", "4i", 0.1899, 0, 0.1462], ["Sb", "4i", 0.4657, 0, 0.1761]], "relaxed_in": "r²SCAN+rVV10", "starting_structure": "a calculated one from the Alexandria database"}, "ground_state": {"method": "r²SCAN+rVV10", "program": "our DFT code", "energy_above_hull_meV_per_atom": 33, "magnetic_order": "none"}, "notes_on_the_results": {"notes": ["The rest of the states lies in shells that aren't named, such as most elements' outer s, or in no orbital, as between the atoms. At the conduction-band bottom it is so large that the named shells are a poor description. Most metals' empty p shells aren't projected on, so their neighbours' counts and shares take in part of that weight.", "The remaining notes are on the crystal's structure and ground state.", "The crystal lies 33 meV per atom above another structure of this formula, one from the Materials Project in space group Ia-3.", "Another structure of this formula, a measured one (COD 1539534) in space group P-3m1, lies 26 meV per atom below the crystal."]}, "run_times": {"this_property": ["Our DFT code, r²SCAN+rVV10 single point with density of states (15 atoms, 147 k-points, 1,014-point k-mesh for the density of states): 68 s on 16 vCPUs (AMD EPYC)."]}}